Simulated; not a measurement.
{"formula": "YAg2CuF8", "space_group": "P-1", "property": "electric field gradients and quadrupole couplings", "method": {"name": "r²SCAN+U (U = 3 eV on Cu)", "program": "dft", "known_error": "In our tests on 74 crystals, none a known magnet or with a U, 83 quadrupole couplings lay typically 10% from the measured ones, but small ones can be far off, and in four salts with nearly degenerate d orbitals Fe's Mössbauer splittings were mostly 1.6 to 3 times too large."}, "notes": ["The gradients are for atoms at rest. Vzz is the tensor's principal value of largest size. A coupling is the size of eQVzz/h, for the isotope's tabulated quadrupole moment Q (Stone, IAEA, INDC(NDS)-0833, 2021). A site's number counts its element's sites in the structure's order.", "The gradients are those of the magnetic state, whose order, uneven filling of the orbitals or slight distortion can give a site a gradient or an asymmetry that the structure's symmetry forbids. Where it makes a site's atoms differ, the largest is given. An NQR line leaves out the hyperfine field of that order, which would split it.", "The remaining notes are on the crystal's structure and ground state.", "r²SCAN+U can choose the wrong magnetic order, or give one to a crystal that really has none."], "caution": "Some of these results are doubtful; see the notes after them.", "values": {"sites": {"Ag": {"Vzz_1e21_V_per_m2": 10.6, "asymmetry": 0.64}, "Y": {"Vzz_1e21_V_per_m2": 5.45, "asymmetry": 0.86}, "Cu": {"Vzz_1e21_V_per_m2": -16.2, "asymmetry": 0.09, "Vzz_axis": "at 89° to its shortest bond (to F)", "isotope": "63Cu", "quadrupole_coupling_size_MHz": 86.4, "highest_NQR_line_MHz": 43.3}, "F1": {"Vzz_1e21_V_per_m2": 9.41, "asymmetry": 0.29}, "F2": {"Vzz_1e21_V_per_m2": -5.71, "asymmetry": 0.55}, "F3": {"Vzz_1e21_V_per_m2": 8.52, "asymmetry": 0.73}, "F4": {"Vzz_1e21_V_per_m2": -4.76, "asymmetry": 0.96}}}, "structure": {"cell": {"a": 3.885, "b": 5.322, "c": 7.866, "alpha": 88.05, "beta": 89.47, "gamma": 87.21}, "sites": [["Ag", "2i", 0.4733, 0.479, 0.269], ["Y", "1a", 0, 0, 0], ["Cu", "1b", 0, 0, 0.5], ["F", "2i", 0.0219, 0.1314, 0.2762], ["F", "2i", 0.0219, 0.3364, 0.8279], ["F", "2i", 0.3861, 0.759, 0.4714], ["F", "2i", 0.4997, 0.7849, 0.9458]], "relaxed_in": "r²SCAN+U (U = 3 eV on Cu)", "starting_structure": "a calculated one from the Alexandria database"}, "ground_state": {"method": "r²SCAN+U", "program": "dft", "energy_above_hull_meV_per_atom": 61, "magnetic_order": "ferrimagnetic"}, "notes_on_the_results": {"notes": ["By Löwdin's projections, Cu's d orbitals hold 9.16 electrons, and dxy + dx²−y² − (dxz + dyz)/2 − dz² is −0.74, with z along the axis of Vzz. These counts move charge from anions to cations, so they compare only between sites with like neighbours, and to about 0.03 electron. A positive imbalance makes Vzz more positive, but uneven p orbitals, which aren't counted, often outweigh it.", "At Ag, Y, F1, F2, F3 and F4, a coarser mesh of k-points may change the gradient by up to a quarter, or by 0.04 × 10²¹ V/m² where it is small.", "Where the asymmetry is near 1, Vzz's sign and axis say little.", "The remaining notes are on the crystal's structure and ground state.", "The electrons with a U may settle in several states, and this is the lowest that a search found in this cell.", "The ground state's Fermi level lies about 0.2 eV below a gap of about 1.5 eV, with 1 hole between them for every 12 atoms.", "The crystal comes out as a metal with its U, which suits insulators: a U favours moments, and an order of charges or orbitals that would open a gap can be missed."]}, "run_times": {"this_property": ["r²SCAN+U single point with electric field gradients, 2 runs (12 atoms, spin-polarised): 52 s (560 k-points) and 1.8 min (1,120 k-points) on 16 vCPUs (AMD EPYC).", "r²SCAN+U single point (12 atoms, 600 k-points, spin-polarised): 76 s on 16 vCPUs (AMD EPYC).", "Together these used 62 vCPU-minutes."]}}